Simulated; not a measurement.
{"formula": "RbAm2Cl8", "space_group": "C2/m", "property": "electric field gradients and quadrupole couplings", "method": {"name": "r²SCAN+rVV10", "program": "dft", "known_error": "In our tests on 74 crystals, none a known magnet or with a U, 83 quadrupole couplings lay typically 10% from the measured ones, but small ones can be far off, and in four salts with nearly degenerate d orbitals Fe's Mössbauer splittings were mostly 1.6 to 3 times too large."}, "notes": ["The gradients are for atoms at rest. Vzz is the tensor's principal value of largest size. A coupling is the size of eQVzz/h, for the isotope's tabulated quadrupole moment Q (Stone, IAEA, INDC(NDS)-0833, 2021). A site's number counts its element's sites in the structure's order.", "Spin–orbit coupling is left out, which can move the gradients at and beside Am. In our tests it moved some heavy elements' by next to nothing, and Bi's in Bi₂Se₃ by over half.", "The gradients are those of the magnetic state, whose order, uneven filling of the orbitals or slight distortion can give a site a gradient or an asymmetry that the structure's symmetry forbids. Where it makes a site's atoms differ, the largest is given. An NQR line leaves out the hyperfine field of that order, which would split it.", "The remaining notes are on the crystal's structure and ground state.", "Nearly all the compounds of Am from which the hull is built are copies of like elements' compounds, so a missing competing phase is likelier than usual.", "A partly filled 5f shell has several states in r²SCAN, and a calculation can end in one that is up to 0.1 eV per atom above the lowest, with another gap and another ranking of the magnetic orders. In our tests against measurement, r²SCAN bound trivalent americium too weakly, by about 0.8 eV for each Am atom, and tetravalent by 0.4. So it can make americium divalent where it really isn't.", "r²SCAN+rVV10 can give a metal moments that are too large, or that the real one lacks, and can choose the wrong order."], "caution": "Some of these results are doubtful; see the notes after them.", "values": {"sites": {"Rb": {"Vzz_1e21_V_per_m2": 1.41, "asymmetry": 0.66, "isotope": "87Rb", "quadrupole_coupling_size_MHz": 4.56, "highest_NQR_line_MHz": 2.44}, "Am": {"Vzz_1e21_V_per_m2": null}, "Cl1": {"Vzz_1e21_V_per_m2": 8.7, "asymmetry": 0.27, "Vzz_axis": "along c", "isotope": "35Cl", "quadrupole_coupling_size_MHz": 17.2, "highest_NQR_line_MHz": 8.69}, "Cl2": {"Vzz_1e21_V_per_m2": -3.91, "asymmetry": 0.48, "Vzz_axis": "along a", "isotope": "35Cl", "quadrupole_coupling_size_MHz": 7.72, "highest_NQR_line_MHz": 4.01}, "Cl3": {"Vzz_1e21_V_per_m2": -6.21, "asymmetry": 0.93, "Vzz_axis": "at 89° to its shortest bond (to Am)", "isotope": "35Cl", "quadrupole_coupling_size_MHz": 12.3, "highest_NQR_line_MHz": 6.96}}}, "structure": {"cell": {"a": 8.438, "b": 12.694, "c": 5.349, "beta": 100.32}, "sites": [["Rb", "2a", 0, 0, 0], ["Am", "4h", 0, 0.3219, 0.5], ["Cl", "4g", 0, 0.2607, 0], ["Cl", "4i", 0.3979, 0, 0.2164], ["Cl", "8j", 0.1917, 0.1368, 0.5774]], "relaxed_in": "r²SCAN+rVV10", "starting_structure": "a guess, made by putting other elements into another crystal's structure, with its cell estimated from like compounds, by learned potentials and a fit to DFT's volumes"}, "ground_state": {"method": "r²SCAN+rVV10", "program": "dft", "energy_above_hull_meV_per_atom": 11, "magnetic_order": "ferromagnetic"}, "notes_on_the_results": {"notes": ["In 10²¹ V/m², Vzz comes out as +17.1 (asymmetry 0.27) at Am. That isn't given as a value, since the f shell may be partly filled, and this calculation can't be relied on for which of its orbitals are filled.", "By Löwdin's projections, Cl1's p orbital along the axis of Vzz holds 1.70 electrons, and the two across it 1.85 each on average; Cl2's p orbital along the axis of Vzz holds 1.83 electrons, and the two across it 1.75 each on average; Cl3's p orbital along the axis of Vzz holds 1.86 electrons, and the two across it 1.76 each on average. These counts move charge from anions to cations, so they compare only between sites with like neighbours, and to about 0.03 electron. In our tests an imbalance of under 0.2 electron followed the gradient poorly.", "At Rb, a coarser mesh of k-points may change the gradient by up to a quarter, or by 0.04 × 10²¹ V/m² where it is small.", "Where the asymmetry is near 1, Vzz's sign and axis say little.", "The remaining notes are on the crystal's structure and ground state.", "The ground state's moments on americium are the spins alone, without the orbital moments that spin–orbit coupling brings. The real moments on americium, and their order, may be quite different, or they may vanish.", "r²SCAN puts the filled 5f levels of americium too high and the empty ones too low, which can close a gap, and then makes its magnetic order unreliable. Such salts are usually insulators, so the real crystal may well have a gap.", "Spin–orbit coupling takes the ground state's density of states at the Fermi level from 0.62 to 0.78 per eV per atom. So large a change may come from a sharp peak, and is then unreliable."]}, "run_times": {"this_property": ["r²SCAN+rVV10 single point with electric field gradients, 2 runs (11 atoms, spin-polarised): 65 s (720 k-points) and 78 s (324 k-points) on 16 vCPUs.", "r²SCAN+rVV10 single point (11 atoms, 324 k-points, spin-polarised): 37 s on 16 vCPUs (AMD EPYC).", "Together these used 48 vCPU-minutes."]}}